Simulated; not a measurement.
{"formula": "AgCoF4", "space_group": "Cmmm", "property": "band gap", "method": {"name": "HSE06, without phonons or spin–orbit coupling", "program": "dft", "known_error": "In our tests on 44 magnetic insulators of 3d metals, HSE06 missed the measured gap, mostly an edge of absorption, by 0.7 eV on average, and was usually too wide."}, "notes": ["Whether the gap is direct is judged in the zone of the magnetic cell, which is twice as large as the crystal's primitive cell and folds its bands.", "The remaining notes are on the crystal's structure and ground state.", "r²SCAN+U can choose the wrong magnetic order, or give one to a crystal that really has none."], "values": {"band_gap_eV": 2.13, "gap_type": "indirect", "least_direct_gap_eV": 2.25, "sizes_of_the_largest_moments_within_atomic_spheres_μB": {"Co": 3.12, "F": 0.16}}, "structure": {"cell": {"a": 7.32, "b": 7.334, "c": 3.09}, "sites": [["Ag", "2a", 0, 0, 0], ["Co", "2c", 0.5, 0, 0.5], ["F", "4h", 0.2501, 0, 0.5], ["F", "4i", 0, 0.3268, 0]], "relaxed_in": "r²SCAN+U (U = 2.3 eV on Co)", "starting_structure": "a calculated one, made by putting other elements into a structure from the Materials Project or the Crystallography Open Database and relaxing it with the learned potential PET-OMat"}, "ground_state": {"method": "r²SCAN+U", "program": "dft", "energy_above_hull_meV_per_atom": 27, "band_gap_eV": 0.73, "magnetic_order": "antiferromagnetic"}, "notes_on_the_results": {"notes": ["The remaining notes are on the crystal's structure and ground state.", "The crystal lies 27 meV per atom above another structure of this formula, one built by analogy with a form of AgPdF₄, in space group P2_1/c."]}, "run_times": {"this_property": ["HSE06 single point with band energies (12 atoms, 63 k-points, bands at 10 k-points, spin-polarised): 32 s on 16 vCPUs (AMD EPYC)."]}}